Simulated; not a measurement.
{"formula": "MnB4", "space_group": "Pnnm", "property": "the elastic constants, and the bulk, shear and Young's moduli", "method": {"name": "small strains, starting from the crystal as relaxed in LAK", "program": "VASP 6.6.1", "run_in": "LAK", "as_run": ["VASP strained the relaxed crystal, in LAK."], "in_general": "The cell is strained slightly along each independent direction, its atoms are relaxed, and the elastic constants are read from the stresses, in the ground state's own method and magnetic order. The moduli are Hill's means for a dense polycrystal at 0 K. They say how a perfect crystal gives at first, and nothing of when it yields or breaks. Our DFT code, VASP or ABINIT gives the forces and stresses, and our own scripts fit the constants to them. Outside our DFT code they also relax the atoms, and they correct VASP's stress for its cutoff."}, "notes": ["VASP strained the relaxed crystal, in LAK."], "values": {"bulk_modulus_in_GPa": 269, "shear_modulus_in_GPa": 265, "Young's_modulus_in_GPa": 598}, "structure": {"cell": {"a": 4.638, "b": 5.362, "c": 2.954}, "sites": [["Mn", "2a", 0, 0, 0], ["B", "4g", 0.1659, 0.3698, 0], ["B", "4g", 0.2343, 0.6841, 0]], "relaxed_in": "LAK", "starting_structure": "a calculated one from the Materials Project"}, "notes_on_the_results": {"notes": ["Elastic constants in GPa (atoms relaxed under strains of about 2%, x along a and y in the plane of a and b, averaged over magnetic domains): C₁₁ = 539, C₁₂ = 75.1, C₁₃ = 94.8, C₂₂ = 925, C₂₃ = 69.8, C₃₃ = 535, C₄₄ = 257, C₅₅ = 261, C₆₆ = 244.", "A polycrystal, by Hill's mean: bulk modulus 269 GPa, shear modulus 265 GPa, Young's modulus 598 GPa, Poisson's ratio 0.13."]}, "run_times": {"this_calculation": ["The learned potential PET-OMat, finite-difference Hessian to precondition DFT's relaxation, 9 runs (20 atoms): 9 to 14 s each on 4 vCPUs (AMD EPYC), summing to 2.0 min.", "VASP, LAK relaxation in a fixed cell for the elastic constants, 9 runs (20 atoms, 11×11×11 k-mesh, spin-polarised): from 17 min (2 steps) to 3.1 h (4 steps) on 32 vCPUs, summing to 16 h.", "Together these used 519 vCPU-hours."]}}